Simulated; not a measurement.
{"title": "On ZnF₂(110), SiHCl(CH₃)₂ hands one Cl to one Zn atom, and leaves with one of the surface's halogen atoms", "sort": "barrier of a ligand exchange", "process": "A model of a step in thermal atomic layer etching. Materials and reagents are varied systematically, so this pair needn't be a known or workable etch.", "equation": "F* + SiHCl(CH₃)₂ → Cl* + SiHF(CH₃)₂", "notation": "A star marks what is bound to the surface. Each gas is the one written molecule, though some would condense or form dimers, as those of Al and Ga do strongly.", "surface": "ZnF₂(110). The reacting atom is one of the top Zn atoms, chosen for its low coordination. It starts with 5 F as neighbours, of which no F is terminal. Only paths that hand the ligand to that atom were searched.", "series": [{"series": "On fluorides and fluorinated surfaces, SiHCl(CH₃)₂ hands one Cl to a metal atom, and leaves with one of the surface's halogen atoms", "what_changes": "the surface", "here": "ZnF₂(110)"}, {"series": "On surfaces of ZnF₂, SiHCl(CH₃)₂ hands one Cl to a metal atom, and leaves with one of the surface's halogen atoms", "what_changes": "the face or the site", "here": "ZnF₂(110)"}, {"series": "On the (110) face of a rutile difluoride, SiHCl(CH₃)₂ hands one Cl to a metal atom, and leaves with one of the surface's halogen atoms", "what_changes": "the compound", "here": "ZnF₂"}, {"series": "On ZnF₂(110), a reagent hands one Cl to one Zn atom, and leaves with one of the surface's halogen atoms", "what_changes": "the reagent", "here": "SiHCl(CH₃)₂"}, {"series": "On ZnF₂(110), a compound of Si hands one Cl to one Zn atom, and leaves with one of the surface's halogen atoms", "what_changes": "the ligands that stay", "here": "SiHCl(CH₃)₂"}], "method": {"slab": "The slab was cut from the crystal, at r²SCAN+rVV10's lattice, as a stoichiometric and nonpolar one whose ending the learned potential PET-MAD chose. Both its sides were relaxed in r²SCAN+rVV10 before its lowest atoms were held. For this record DFT relaxed all but the 40 held atoms of the slab's 144 (Zn₄₈F₉₆), in a periodic cell of 13.24 by 14.13 Å at 62° (1.65 nm²) that is 27.5 Å high.", "dft": "Plane-wave PAW DFT, with a cutoff of 570 eV (around which the plane waves fade out), the Γ point alone, Gaussian smearing of 0.02 eV and a dipole correction. Each gas is one molecule in a box, at the same cutoff. Structures were converged on r²SCAN+rVV10's own forces, to 0.03 eV/Å unless a doubt says otherwise, by our optimiser, in which a learned potential only chooses the next point. Each energy is then a single point with a search for lower electronic states, magnetic ones included. The values in HSE06-D3(BJ), rev-vdW-DF2, RPBE and ωB97M-V are such single points on r²SCAN+rVV10's structures, and not those methods' own minima or saddles. RPBE has no dispersion term, so can put a state that dispersion binds, as it does a large adsorbed molecule, far too high.", "search": "Paths were searched with the potential PET-MAD (PET-MAD-S 1.6, learned from r²SCAN without spin), with D3(BJ) added. From 16 choices of reacting atoms it relaxed 204 poses with the bonds half made, tried to climb from 36 of them to saddles, and drove the bonds from 20 other starts, and found 34 paths, repeats included. The choices were of these sorts: Si goes to a bridging F that isn't bonded to that Zn atom; Si goes to a bridging F of the same Zn atom. 3 of the lowest paths were then tried in DFT. The record gives one that runs downhill from the gas if there is one, and otherwise the lowest, preferring those without side reactions. Each saddle has a negative curvature in DFT, and was followed down on both sides. A lower path, or another reaction altogether, may exist. Any barrier between the gas and the path's start wasn't searched for in DFT. Where a path's products lie above its saddle, it was ranked mostly by their energy in the potential. The potential also searched for deeper bound states, from about 30 starts in which the ligand had already passed.", "zero_point_terms": "They are harmonic, from the vibrations of 20 atoms at and around the reacting bonds, with all the others held.", "warnings": "The optimiser's points go through the program's interface for dynamics, which can warn of a trajectory's energy whenever the search jumps to an unrelated structure. A real change of electronic state at a given structure shows against its single point, and is then listed as a doubt."}, "known_errors": ["This sort missed our check against the temperatures at which chlorosilanes begin to exchange Cl for F on fluoride powders, which tests only an order. Over 14 cases, the path's highest point over the free reagent in r²SCAN+rVV10 put 16 of 22 like pairs (73%) in the measured order, where the mark was 75% and chance gives 50%. No other reagent or sort of surface was tested. Si(CH₃)₄, which doesn't react, lay above SiCl₄ on 5 of the 5 fluorides that have both values, where the mark was 5 of 6. No single step's measured barrier was found.", "A search with twice the effort and another seed led DFT to a highest saddle or a product over 0.1 eV lower in 8 of 28 repeated cases (by up to 1.19 eV), and to another sort of outcome in 3. On bare oxides alone, it found a lower one in 4 of 7. A finer k-mesh changed 14 cases' energies by 0.003 eV on average (0.4% of their mean size), and by at most 0.01.", "Molecules and crystals passed our check of the changes between like cases, against measured or tabulated enthalpies, which include the vibrations that these energies lack. r²SCAN+rVV10's mean errors, with their shares of the enthalpies' mean size, were 0.17 eV (5%) for 19 sublimations of halides, 0.10 eV (9%) for 13 gaseous dimers and adducts, 0.31 eV (33%) for 9 gas reactions that each exchange two to four F for Cl (half of it from InF₃ alone) and 0.33 eV (35%) for 4 reactions that form gaseous acetylacetonates. In the first two groups its values mostly lie above the enthalpies. On r²SCAN+rVV10's structures the four shares were 4, 8, 50 and 52% in HSE06-D3(BJ); 11, 10, 39 and 46% in rev-vdW-DF2; 43, 42, 41 and 53% in RPBE; 4, 5, 35 and 24% in ωB97M-V.", "Energies are electronic ones, extrapolated to no smearing, with no zero-point, thermal or entropy terms and no spin–orbit coupling. They hold for this slab and coverage, and the slab's size wasn't varied for this case."], "reacting_bonds": {"site_and_mechanism": "Si goes to a bridging F that isn't bonded to that Zn atom", "bonds_to_form": ["Cl147–Zn43", "Si145–F134"], "bonds_to_break": ["Si145–Cl147"]}, "outcome": "One saddle was found on the path. Off this path, a larger rise is the leaving molecule's desorption (with any later settling of the surface), after the exchange, from the most strongly bound state that a separate search found.", "values": [{"quantity": "barrier", "definition": "The energy of the saddle less that of the adsorbed complex. The path itself starts 0.27 eV above the latter, and no barrier between those two was calculated.", "eV": {"r²SCAN+rVV10": 0.9, "HSE06-D3(BJ)": 0.87, "rev-vdW-DF2": 0.87, "RPBE": 0.84, "ωB97M-V": 0.83}, "agreement": "The slab's 4 methods with dispersion span 0.07 eV, or 8% of r²SCAN+rVV10's value.", "zero_point_term_to_add_eV": {"r²SCAN+rVV10": -0.01}}, {"quantity": "saddle's energy from the gas", "definition": "The energy of the saddle less that of the reactants apart. It's negative where the saddle lies below the gas's level.", "eV": {"r²SCAN+rVV10": -0.26, "HSE06-D3(BJ)": -0.19, "rev-vdW-DF2": -0.09, "RPBE": 0.81, "ωB97M-V": -0.21}, "agreement": "The slab's 4 methods with dispersion agree on the sign, and span 0.17 eV, or 65% of r²SCAN+rVV10's value. RPBE, without dispersion, has the opposite sign to r²SCAN+rVV10.", "zero_point_term_to_add_eV": {"r²SCAN+rVV10": 0.02}}, {"quantity": "reverse barrier", "definition": "The energy of the saddle less that of the path's end.", "eV": {"r²SCAN+rVV10": 0.89, "HSE06-D3(BJ)": 0.83, "rev-vdW-DF2": 0.77, "RPBE": 0.62, "ωB97M-V": 0.83}, "agreement": "The slab's 4 methods with dispersion span 0.12 eV, or 13% of r²SCAN+rVV10's value.", "zero_point_term_to_add_eV": {"r²SCAN+rVV10": -0.01}}, {"quantity": "adsorption energy", "definition": "The energy of the adsorbed complex less that of the reactants apart. It's negative where the gas binds, before it reacts. Only places near the reacting sites were searched.", "eV": {"r²SCAN+rVV10": -1.16, "HSE06-D3(BJ)": -1.06, "rev-vdW-DF2": -0.95, "RPBE": -0.03, "ωB97M-V": -1.04}, "agreement": "The slab's 4 methods with dispersion agree on the sign, and span 0.21 eV, or 18% of r²SCAN+rVV10's value.", "zero_point_term_to_add_eV": {"r²SCAN+rVV10": 0.03}}, {"quantity": "reaction energy", "definition": "The energy of the products apart less that of the reactants apart. It's negative where the step releases energy. The surface after was relaxed from this path's end, and may not be in its lowest form.", "eV": {"r²SCAN+rVV10": -0.5, "HSE06-D3(BJ)": -0.5, "rev-vdW-DF2": -0.46, "RPBE": -0.28, "ωB97M-V": -0.49}, "agreement": "The slab's 4 methods with dispersion agree on the sign, and span 0.04 eV, or 8% of r²SCAN+rVV10's value. RPBE, without dispersion, has the same sign as r²SCAN+rVV10.", "zero_point_term_to_add_eV": {"r²SCAN+rVV10": 0.0}}, {"quantity": "reaction energy before anything leaves", "definition": "The energy of the path's end less that of the reactants apart.", "eV": {"r²SCAN+rVV10": -1.15, "HSE06-D3(BJ)": -1.02, "rev-vdW-DF2": -0.86, "RPBE": 0.19, "ωB97M-V": -1.04}, "agreement": "The slab's 4 methods with dispersion agree on the sign, and span 0.29 eV, or 25% of r²SCAN+rVV10's value. RPBE, without dispersion, has the opposite sign to r²SCAN+rVV10.", "zero_point_term_to_add_eV": {"r²SCAN+rVV10": 0.03}}, {"quantity": "desorption energy of what leaves", "definition": "The energy of the products apart less that of the path's end. It includes the surface's relaxation afterwards, and no barrier to it was searched for.", "eV": {"r²SCAN+rVV10": 0.65, "HSE06-D3(BJ)": 0.53, "rev-vdW-DF2": 0.4, "RPBE": -0.47, "ωB97M-V": 0.55}, "agreement": "The slab's 4 methods with dispersion agree on the sign, and span 0.25 eV, or 38% of r²SCAN+rVV10's value. RPBE, without dispersion, has the opposite sign to r²SCAN+rVV10.", "zero_point_term_to_add_eV": {"r²SCAN+rVV10": -0.04}}, {"quantity": "reaction energy once the surface has settled", "definition": "The same equation's energy, with the surface after in the lowest form that a separate search found for the ligand on that atom. It was relaxed by DFT, at a cutoff of 570 eV throughout, and no path to it was calculated. This record's doubts don't cover that form.", "eV": {"r²SCAN+rVV10": -0.65, "rev-vdW-DF2": -0.65, "RPBE": -0.42, "HSE06-D3(BJ)": -0.6, "ωB97M-V": -0.67}, "agreement": "The slab's 4 methods with dispersion agree on the sign, and span 0.07 eV, or 11% of r²SCAN+rVV10's value. RPBE, without dispersion, has the same sign as r²SCAN+rVV10."}, {"quantity": "energy of the deepest bound state that a separate search found", "definition": "From the reactants apart. The potential proposed it, and DFT relaxed it. The way into it wasn't calculated. In it the exchange is done, and the molecule that is to leave is still adsorbed. It has the bonds Zn36–Cl147 2.32, Zn38–Cl147 2.31, Zn44–F134 2.12, Zn46–H146 1.91, F134–Si145 1.64, Si145–H146 1.52, Si145–C148 1.83 and Si145–C152 1.83 Å.", "eV": {"r²SCAN+rVV10": -1.88, "HSE06-D3(BJ)": -1.74, "rev-vdW-DF2": -1.58, "RPBE": -0.55, "ωB97M-V": -1.76}, "agreement": "The slab's 4 methods with dispersion agree on the sign, and span 0.30 eV, or 16% of r²SCAN+rVV10's value. RPBE, without dispersion, has the same sign as r²SCAN+rVV10."}, {"quantity": "rise from that state", "definition": "The energy of the leaving gas and the surface that this state leaves (which is lower than the surface after the step), less that state's. It is the leaving molecule's desorption (with any later settling of the surface), after the exchange, from the most strongly bound state that a separate search found. It matters only if the molecule reaches that state. The other values count from the path's own states.", "eV": {"r²SCAN+rVV10": 1.21, "HSE06-D3(BJ)": 1.06, "rev-vdW-DF2": 0.95, "RPBE": 0.11, "ωB97M-V": 1.1}, "agreement": "The slab's 4 methods with dispersion span 0.26 eV, or 21% of r²SCAN+rVV10's value."}], "rate_constants": {"about": "log₁₀ of rates in s⁻¹ over one saddle at one site, by harmonic transition-state theory. Each takes its method's energies, and r²SCAN+rVV10's quantum vibrations of the atoms that the zero-point terms cover, with those under 50 cm⁻¹ raised to that. The spread is that of the methods with dispersion. It isn't the whole error, since tunnelling, other paths, anharmonic motion and the other atoms' entropy are left out. None is given where a barrier is too low for the theory, or from a molecule that the method binds by under 3kT. They haven't been checked against measurements, and aren't rates of growth or etching.", "tables": [{"of": "From the gas over the saddle. It's for a free site and an ideal gas at 1 Torr, and holds while adsorbed molecules mostly desorb again. None is given where they would mostly fill the site.", "rates": [{"celsius": 150, "log10_per_second": {"r²SCAN+rVV10": null, "HSE06-D3(BJ)": 1.7, "rev-vdW-DF2": 0.5, "RPBE": -10.2, "ωB97M-V": 2.0}}, {"celsius": 250, "log10_per_second": {"r²SCAN+rVV10": 2.1, "HSE06-D3(BJ)": 1.5, "rev-vdW-DF2": 0.5, "RPBE": -8.2, "ωB97M-V": 1.7}, "spread_in_decades": 1.6}, {"celsius": 350, "log10_per_second": {"r²SCAN+rVV10": 1.9, "HSE06-D3(BJ)": 1.3, "rev-vdW-DF2": 0.5, "RPBE": -6.8, "ωB97M-V": 1.5}, "spread_in_decades": 1.4}]}, {"of": "From the adsorbed complex over the saddle. The molecule can desorb instead, so this doesn't rank gases by how readily they react.", "rates": [{"celsius": 150, "log10_per_second": {"r²SCAN+rVV10": 1.7, "HSE06-D3(BJ)": 2.1, "rev-vdW-DF2": 2.1, "RPBE": null, "ωB97M-V": 2.6}, "spread_in_decades": 0.9}, {"celsius": 250, "log10_per_second": {"r²SCAN+rVV10": 3.8, "HSE06-D3(BJ)": 4.1, "rev-vdW-DF2": 4.1, "RPBE": null, "ωB97M-V": 4.5}, "spread_in_decades": 0.7}, {"celsius": 350, "log10_per_second": {"r²SCAN+rVV10": 5.2, "HSE06-D3(BJ)": 5.4, "rev-vdW-DF2": 5.5, "RPBE": null, "ωB97M-V": 5.8}, "spread_in_decades": 0.6}]}, {"of": "Backwards from the path's end over the saddle. The molecule can desorb instead, so this doesn't rank gases by how readily they react.", "rates": [{"celsius": 150, "log10_per_second": {"r²SCAN+rVV10": 1.7, "HSE06-D3(BJ)": 2.4, "rev-vdW-DF2": 3.0, "RPBE": null, "ωB97M-V": 2.4}, "spread_in_decades": 1.3}, {"celsius": 250, "log10_per_second": {"r²SCAN+rVV10": 3.7, "HSE06-D3(BJ)": 4.2, "rev-vdW-DF2": 4.8, "RPBE": null, "ωB97M-V": 4.2}, "spread_in_decades": 1.1}, {"celsius": 350, "log10_per_second": {"r²SCAN+rVV10": 5.1, "HSE06-D3(BJ)": 5.5, "rev-vdW-DF2": 6.0, "RPBE": null, "ωB97M-V": 5.5}, "spread_in_decades": 0.9}]}]}, "states": {"about": "All of these are r²SCAN+rVV10's, unless a key names another method. An atom's number is its place in the cell, and a bonded neighbour is any atom within about 1.3 times the sum of the covalent radii, which at a saddle can be a mere contact. Energies count from the surface before the step, with any arriving gas far away. An imaginary wavenumber is from DFT's curvature along a direction that the optimiser's model gave, so its size is a lower limit. A slab's gap and edges are those of the whole thin slab at its k-points, surface states and underside included, so they aren't the material's own. Where a molecule has no bound empty level, its LUMO is a state of its box. The dipole is the whole cell's, and is positive where its positive end is on top.", "in_order": [{"state": "the surface before the step", "is": "a minimum", "bonded_neighbours_Å": {"Zn43": "F87 1.96, F100 2.00, F97 2.00, F120 2.00, F123 2.00", "F134": "Zn36 1.93, Zn38 1.93"}, "bader_charges_e": {"Zn43": 1.52, "F134": -0.75}, "gap_eV": {"r²SCAN+rVV10": 3.8, "HSE06-D3(BJ)": 5.56}, "band_edges_from_the_vacuum_eV": {"r²SCAN+rVV10": {"highest_filled": -8.33, "lowest_empty": -4.53}, "HSE06-D3(BJ)": {"highest_filled": -9.63, "lowest_empty": -4.06}}, "dipole_e_Å": -0.01}, {"state": "the arriving gas", "is": "a molecule of SiC₂H₇Cl", "lengths_Å": {"Si145–Cl147": 2.07}, "bonded_neighbours_Å": {"Si145": "H146 1.48, C148 1.86, C152 1.86, Cl147 2.07", "Cl147": "Si145 2.07"}, "bader_charges_e": {"Si145": 2.92, "Cl147": -0.8}, "homo_lumo_gap_eV": {"r²SCAN+rVV10": 7.35, "HSE06-D3(BJ)": 7.63}}, {"state": "the adsorbed complex", "is": "a minimum off the path, the lowest that was found with the gas whole, which may lie at another site", "energy_eV": -1.16, "lengths_Å": {"Si145–Cl147": 2.11, "Cl147–Zn43": 2.49, "H146–Zn44": 1.89}, "bonded_neighbours_Å": {"Zn43": "F87 2.01, F100 2.02, F123 2.02, F97 2.03, F120 2.03, Cl147 2.49", "Zn44": "H146 1.89, F91 1.98, F123 2.01, F100 2.01, F103 2.02, F126 2.03", "Si145": "H146 1.51, C152 1.84, C148 1.84, Cl147 2.11", "H146": "Si145 1.51, Zn44 1.89", "Cl147": "Si145 2.11, Zn43 2.49"}, "bader_charges_e": {"Zn43": 1.5, "Zn44": 1.49, "Si145": 2.9, "H146": -0.68, "Cl147": -0.73, "sum over the atoms from the gas": 0.17}, "gap_eV": {"r²SCAN+rVV10": 3.83, "HSE06-D3(BJ)": 5.6}, "dipole_e_Å": 0.77, "other_bonds_since_the_reactants": "Zn44–H146 formed"}, {"state": "the path's start", "is": "a minimum", "energy_eV": -0.89, "lengths_Å": {"Cl147–Zn43": 2.45, "Si145–F134": 3.24, "Si145–Cl147": 2.14}}, {"state": "the saddle", "is": "a saddle", "energy_eV": -0.26, "lengths_Å": {"Cl147–Zn43": 2.31, "Si145–F134": 2.05, "Si145–Cl147": 2.38}, "angles_deg": {"Si145–Cl147–Zn43": 122, "Cl147–Si145–F134": 78}, "imaginary_wavenumber_per_cm": 167, "bonded_neighbours_Å": {"Zn43": "F97 2.06, F87 2.06, F100 2.06, F120 2.07, F123 2.08, Cl147 2.31", "F134": "Si145 2.05, Zn36 2.07, Zn38 2.08", "Si145": "H146 1.49, C152 1.85, C148 1.87, F134 2.05, Cl147 2.38", "Cl147": "Zn43 2.31, Si145 2.38"}, "bader_charges_e": {"Zn43": 1.47, "F134": -0.82, "Si145": 2.89, "Cl147": -0.67}, "gap_eV": {"r²SCAN+rVV10": 3.18, "HSE06-D3(BJ)": 4.27}, "dipole_e_Å": 0.29}, {"state": "the path's end", "is": "a minimum", "energy_eV": -1.15, "lengths_Å": {"Cl147–Zn43": 2.19, "Si145–F134": 1.65, "Si145–Cl147": 4.34}, "bonded_neighbours_Å": {"Zn43": "F97 2.08, F100 2.08, F87 2.14, F120 2.14, F123 2.14, Cl147 2.19", "F134": "Si145 1.65", "Si145": "H146 1.52, F134 1.65, C148 1.83, C152 1.83", "Cl147": "Zn43 2.19"}, "bader_charges_e": {"Zn43": 1.42, "F134": -0.88, "Si145": 3.0, "Cl147": -0.66}, "gap_eV": {"r²SCAN+rVV10": 2.72, "HSE06-D3(BJ)": 3.81}, "dipole_e_Å": 0.39, "other_bonds_since_the_reactants": "Zn36–F134 and Zn38–F134 parted"}, {"state": "the surface after the step", "is": "a minimum", "lengths_Å": {"Cl147–Zn43": 2.6}, "bonded_neighbours_Å": {"Zn43": "F87 2.02, F123 2.05, F120 2.05, F97 2.07, F100 2.07, Cl147 2.60", "Cl147": "Zn36 2.42, Zn38 2.42, Zn43 2.60"}, "bader_charges_e": {"Zn43": 1.49, "Cl147": -0.61}, "gap_eV": {"r²SCAN+rVV10": 3.81, "HSE06-D3(BJ)": 5.38}, "band_edges_from_the_vacuum_eV": {"r²SCAN+rVV10": {"highest_filled": -8.28, "lowest_empty": -4.48}, "HSE06-D3(BJ)": {"highest_filled": -9.39, "lowest_empty": -4.0}}, "dipole_e_Å": 0.04, "other_bonds_since_the_reactants": "Zn36–Cl147 and Zn38–Cl147 formed"}, {"state": "the leaving gas", "is": "a molecule of SiC₂H₇F", "lengths_Å": {"Si145–F134": 1.61}, "bonded_neighbours_Å": {"F134": "Si145 1.61", "Si145": "H146 1.49, F134 1.61, C148 1.85, C152 1.85"}, "bader_charges_e": {"F134": -0.88, "Si145": 3.03}, "homo_lumo_gap_eV": {"r²SCAN+rVV10": 7.66, "HSE06-D3(BJ)": 8.0}}]}, "structures": {"about": "Positions in Å of the reacting groups and the atoms that hold them, with the vacuum along +z. The minima and saddles are r²SCAN+rVV10's. The slab is periodic in its plane, so two bonded atoms may be printed a cell apart.", "the path's start": "Zn36 6.68 4.68 13.94; Zn38 6.69 7.81 13.97; Zn43 10.00 6.24 13.96; F87 9.84 6.24 11.93; F97 11.24 4.64 13.78; F100 11.24 7.85 13.77; F120 8.75 4.63 14.05; F123 8.75 7.85 14.06; F134 6.65 6.23 15.11; Si145 8.69 6.68 17.59; H146 7.98 7.74 16.85; Cl147 10.39 6.21 16.37; C148 9.45 7.32 19.15; H149 8.67 7.58 19.86; H150 10.09 6.56 19.61; H151 10.05 8.21 18.97; C152 7.74 5.12 17.83; H153 6.81 5.33 18.35; H154 7.48 4.65 16.88; H155 8.31 4.41 18.43", "the saddle": "Zn36 6.65 4.63 13.90; Zn38 6.64 7.85 13.88; Zn43 9.86 6.25 14.01; F87 9.89 6.23 11.95; F97 11.16 4.66 13.94; F100 11.17 7.84 13.90; F120 8.66 4.58 13.83; F123 8.64 7.91 13.72; F134 6.88 6.24 15.17; Si145 7.25 6.64 17.15; H146 6.01 7.41 16.86; Cl147 9.45 6.45 16.28; C148 7.99 7.70 18.50; H149 7.21 7.87 19.25; H150 8.86 7.25 18.99; H151 8.29 8.68 18.12; C152 6.93 4.93 17.76; H153 6.24 5.00 18.60; H154 6.50 4.27 17.01; H155 7.86 4.47 18.12", "the path's end": "Zn36 6.66 4.54 13.74; Zn38 6.66 7.94 13.74; Zn43 9.94 6.24 14.13; F87 9.89 6.24 11.99; F97 11.20 4.62 13.85; F100 11.20 7.87 13.85; F120 8.63 4.58 13.79; F123 8.63 7.90 13.78; F134 6.29 6.24 15.33; Si145 5.19 6.24 16.56; H146 3.86 6.24 15.81; Cl147 9.52 6.24 16.28; C148 5.38 7.81 17.50; H149 4.66 7.85 18.32; H150 6.39 7.85 17.91; H151 5.25 8.68 16.86; C152 5.39 4.68 17.50; H153 4.68 4.65 18.33; H154 5.25 3.81 16.87; H155 6.40 4.64 17.90", "the deeper bound state": "Zn36 6.67 4.65 14.02; Zn38 6.69 7.84 14.03; Zn43 9.97 6.23 13.79; Zn44 9.99 9.35 13.84; Zn46 10.01 12.48 13.86; F87 9.84 6.23 11.84; F97 11.22 4.67 13.90; F100 11.23 7.76 13.86; F120 8.76 4.66 14.09; F123 8.75 7.77 14.05; F134 10.15 9.72 15.92; Si145 10.11 11.11 16.79; H146 10.17 12.22 15.74; Cl147 6.52 6.25 15.70; C148 11.65 11.17 17.78; H149 11.72 12.11 18.33; H150 11.66 10.35 18.50; H151 12.51 11.09 17.13; C152 8.48 11.18 17.63; H153 8.37 12.12 18.18; H154 7.67 11.11 16.91; H155 8.39 10.36 18.34"}, "run_times": ["search for a molecule's low forms with the learned potential OrbMol-v2, 2 runs (11 atoms): 16 s each on 8 vCPUs (AMD EPYC).", "search for the step's paths with the learned potential PET-MAD and D3(BJ) (155 atoms): 3,054 s on 16 vCPUs (Intel Xeon).", "r²SCAN+rVV10 relaxation, with the learned potential PET-MAD choosing the steps, 13 runs (144 to 155 atoms): 40 to 183 s each on 16 vCPUs (AMD EPYC, Intel Xeon).", "r²SCAN+rVV10 single point, with a search for lower electronic states, 16 runs (144 to 155 atoms): 68 to 273 s each on 16 vCPUs (AMD EPYC, Intel Xeon).", "r²SCAN+rVV10 relaxation of a molecule in the DFT code, with the learned potential PET-MAD choosing the steps, 3 runs (11 atoms): 23 to 33 s each on 8 vCPUs (AMD EPYC).", "r²SCAN+rVV10 single point of a molecule in the DFT code, with a search for lower electronic states, 5 runs (11 atoms): 29 to 39 s each on 8 vCPUs (AMD EPYC).", "r²SCAN+rVV10 search for saddles and their ends in the DFT code, with the learned potential PET-MAD choosing the steps (155 atoms): 911 s on 16 vCPUs (AMD EPYC).", "rev-vdW-DF2 single point of a molecule in the DFT code, with a search for lower electronic states, 4 runs (11 atoms): 17 to 28 s each on 8 vCPUs (AMD EPYC).", "RPBE single point of a molecule in the DFT code, with a search for lower electronic states, 4 runs (11 atoms): 12 to 15 s each on 8 vCPUs (AMD EPYC).", "HSE06-D3(BJ) single point of a molecule in the DFT code, with a search for lower electronic states, 4 runs (11 atoms): 26 to 35 s each on 8 vCPUs (AMD EPYC).", "ωB97M-V single point of a molecule in the DFT code, with a search for lower electronic states, 2 runs (11 atoms): 84 to 90 s each on 8 vCPUs (AMD EPYC).", "rev-vdW-DF2 single point, with a search for lower electronic states, 5 runs (144 to 155 atoms): 45 to 145 s each on 16 vCPUs (AMD EPYC, Intel Xeon).", "RPBE single point, with a search for lower electronic states, 5 runs (144 to 155 atoms): 37 to 107 s each on 16 vCPUs (AMD EPYC, Intel Xeon).", "HSE06-D3(BJ) single point, with a search for lower electronic states, 3 runs (144 to 155 atoms): 18 to 24 s each on one H100.", "ωB97M-V single point, with a search for lower electronic states, 2 runs (144 atoms): 36 to 44 s each on one H200.", "rev-vdW-DF2 single points on 4 structures in the DFT code, with a search for lower electronic states (155 atoms): 257 s on 16 vCPUs (AMD EPYC).", "RPBE single points on 4 structures in the DFT code, with a search for lower electronic states (155 atoms): 225 s on 16 vCPUs (AMD EPYC).", "HSE06-D3(BJ) single points on 4 structures in the DFT code, with a search for lower electronic states (155 atoms): 90 s on one H200.", "ωB97M-V single points on 4 structures in the DFT code, with a search for lower electronic states (155 atoms): 172 s on one H200.", "r²SCAN+rVV10 force constants by finite differences in the DFT code, 5 runs (144 to 155 atoms): 534 to 1,376 s each on 16 vCPUs (AMD EPYC).", "r²SCAN+rVV10 force constants by finite differences in the DFT code, 2 runs (11 atoms): 229 to 246 s each on 8 vCPUs (AMD EPYC).", "search for bound states with the learned potential PET-MAD and D3(BJ) (155 atoms): 381 s on 16 vCPUs (Intel Xeon).", "ωB97M-V single point, with a search for lower electronic states, 3 runs (144 to 155 atoms): 41 to 53 s each on one H100.", "HSE06-D3(BJ) single point, with a search for lower electronic states, 2 runs (144 atoms): 18 s each on one H200.", "search for low forms with the learned potential PET-MAD and D3(BJ) (144 atoms): 1,253 s on 16 vCPUs (Intel Xeon).", "r²SCAN+rVV10 relaxation of a molecule in the DFT code, with the learned potential OrbMol-v2 choosing the steps, 2 runs (11 atoms): 19 to 21 s each on 16 vCPUs (AMD EPYC).", "a run of the DFT code that needed more memory, 2 runs (11 atoms): 24 to 42 s each on 8 vCPUs (AMD EPYC).", "ωB97M-V single point of a molecule in the DFT code, with a search for lower electronic states (11 atoms): 19 s on one H100.", "ωB97M-V single point of a molecule in the DFT code, with a search for lower electronic states (11 atoms): 17 s on one H200."]}